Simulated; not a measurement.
{"formula": "Bi3SbS6", "space_group": "Cmc2_1", "property": "band gap under pressure", "method": {"name": "r²SCAN+rVV10, from cells of slightly less and more volume with the shape and atoms relaxed, at 0 K", "program": "dft", "known_error": "In our tests of r²SCAN on nine mostly stiff crystals without moments, the gap's dE/d ln V was on average 1.0 eV from the measured one and its dE/dP 7 meV per GPa, though a soft crystal's error per GPa can be many times that."}, "notes": ["The slopes leave out spin–orbit coupling, which can change them.", "The remaining notes are on the crystal's structure and ground state.", "Without spin–orbit coupling, the gap in r²SCAN+rVV10 of a compound of Pb, Bi or Po can be far wider than the real one, as it is in PbTe and Bi₂Te₃.", "With spin–orbit coupling a gap in r²SCAN+rVV10 is usually too narrow, so it needn't be nearer the real one than the gap without."], "caution": "Some of these results are doubtful; see the notes after them.", "values": {"gap_slope_with_pressure_meV_per_GPa": -123, "gap_slope_with_log_volume_eV": 4.3, "least_direct_gap_slope_with_log_volume_eV": 3.52, "hydrostatic_bulk_modulus_GPa": 34.9}, "structure": {"cell": {"a": 10.913, "b": 13.848, "c": 6.943}, "sites": [["Bi", "4a", 0, 0.1066, 0], ["Bi", "8b", 0.1926, 0.39, 0.0268], ["Sb", "4a", 0, 0.3297, 0.5851], ["S", "4a", 0, 0.2652, 0.2098], ["S", "4a", 0, 0.476, 0.8389], ["S", "8b", 0.1613, 0.2376, 0.7574], ["S", "8b", 0.1724, 0.0297, 0.2379]], "relaxed_in": "r²SCAN+rVV10", "starting_structure": "a calculated one from the Alexandria database"}, "ground_state": {"method": "r²SCAN+rVV10", "program": "dft", "energy_above_hull_meV_per_atom": 92, "band_gap_eV": 1.31, "band_gap_with_spin_orbit_eV": 0.87, "magnetic_order": "none"}, "notes_on_the_results": {"notes": ["With 2% less and more volume (steps of 0.02 in ln V), and the shape and atoms relaxed, the pressure changes by +0.74 and −0.66 GPa, which is a bulk modulus of 34.9 GPa. Each 1% of volume changes a by 0.25%, b by 0.44% and c by 0.31%.", "The r²SCAN+rVV10 gap changes by −84 meV when squeezed and by +88 meV when stretched, so dE/d ln V is 4.30 eV and dE/dP is −123.4 meV per GPa.", "The least direct gap changes by −70 meV when squeezed and by +71 meV when stretched, so its dE/d ln V is 3.52 eV and its dE/dP is −101.0 meV per GPa.", "A small strain leads to a lower energy, so the structure may be unstable, and these results are for it with its symmetry kept.", "The remaining notes are on the crystal's structure and ground state.", "Another structure of this formula, one from Alexandria in space group P2_1/m, lies 60 meV per atom below the crystal."]}, "run_times": {"this_property": ["r²SCAN+rVV10 relaxation in a fixed cell, 6 runs (20 atoms, 90 k-points): from 39 s (4 steps) to 64 s (7 steps) on 16 vCPUs (AMD EPYC), summing to 5.2 min.", "r²SCAN+rVV10 single point with band energies, 3 runs (20 atoms, 24 k-points, bands at 28 k-points): 11 to 13 s each on 16 vCPUs (AMD EPYC), summing to 36 s.", "Together these used 92 vCPU-minutes."]}}